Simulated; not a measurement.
{"formula": "CuRuI6", "space_group": "C2/m", "property": "magnetic ground state among collinear orders", "method": {"name": "r²SCAN+U+rVV10 (U = 3 eV on Cu)", "program": "dft", "known_error": "It can choose the wrong order, or give one to a crystal that really has none, and on three antiferromagnets of divalent Cu in our tests, r²SCAN with a U made the strongest coupling 1.3 to 1.9 times the measured one. Its competing phases and elements may have used any of our builds. Put on one zero, their energies agreed within 0.13 meV per atom in nine of ten, but about one magnetic run in fifty ended in another state."}, "notes": ["The moments are spins alone, and a site's is that within a sphere whose radius is about 0.4 of its atom's shortest bond. That holds only a third to three quarters of a 4d or 5d ion's spin.", "A label such as I1 counts that element's sites, in the structure's order.", "The values with spin–orbit coupling rest on a further run, with no atom moved and the spins started along c. All the others leave it out.", "The magnetic orders were compared without spin–orbit coupling, which is strong on Ru, and can change which is lowest."], "caution": "Some of these results are doubtful; see the notes after them.", "values": {"magnetic_order": "antiferromagnetic", "kind_of_order_is_decided_in_this_method": true, "net_moment_μB_per_formula_unit": 0.0, "site_moments_μB": {"Cu": [0.11, -0.11], "Ru": [1.08, -1.08], "I1": [0.08, -0.08], "I2": [0.08, -0.08]}, "with_spin_orbit": {"sizes_of_spin_moments_μB": {"Ru": 0.79}}, "without_it_on_the_same_k_points": {"sizes_of_spin_moments_μB": {"Ru": 1.04}}, "list_of_orders": [{"order": "the ground state's order (spins opposed in none of the Ru–Ru pairs at 6.44 Å and all at 6.76 Å)", "energy_meV_per_magnetic_atom": -10.9}, {"order": "spins opposed in all of the Ru–Ru pairs at 6.44 Å and all at 6.76 Å", "energy_meV_per_magnetic_atom": -9.8}, {"order": "spins opposed in all of the Ru–Ru pairs at 6.44 Å and none at 6.76 Å", "energy_meV_per_magnetic_atom": -9.3}, {"order": "spins opposed in none of the Ru–Ru pairs at 6.44 Å and half at 6.76 Å", "energy_meV_per_magnetic_atom": -7.2}, {"order": "parallel spins", "energy_meV_per_magnetic_atom": 0}]}, "structure": {"cell": {"a": 6.912, "b": 11.74, "c": 6.366, "beta": 93.98}, "sites": [["Cu", "2a", 0, 0, 0], ["Ru", "2c", 0, 0, 0.5], ["I", "4i", 0.3176, 0, 0.7698], ["I", "8j", 0.162, 0.1625, 0.2713]], "relaxed_in": "r²SCAN+U+rVV10 (U = 3 eV on Cu)", "starting_structure": "a calculated one from the Alexandria database"}, "ground_state": {"method": "r²SCAN+U+rVV10", "program": "dft", "energy_above_hull_meV_per_atom": 85}, "notes_on_the_results": {"notes": ["By their coarse meshes of k-points, the list's energies can be several meV off.", "The crystal's relaxation moved far from the starting structure.", "Spins are parallel out to 6.37 Å, and opposed in all of the Ru–Ru pairs at 6.81 Å and in none at 6.91 Å. The spins form alternating (010) layers, 5.9 Å apart.", "This is the lowest state found from 16 collinear starts. The list's distances and energies, per Ru, are from rougher runs with fewer k-points, on the structure relaxed from parallel spins. With the two compared states relaxed and with the full k-points, this state lies 14.1 meV per Ru below parallel spins. The list leaves out further states, from −5.3 up.", "The crystal comes out as a metal with its U, which suits insulators: a U favours moments, and an order of charges or orbitals that would open a gap can be missed."]}}